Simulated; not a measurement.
{"material": "amorphous SiO₂/largely crystalline HfO₂ with an oxide layer of 75% Th and 25% Al", "family": "dipole layers between amorphous silica and largely crystalline hafnia", "design": {"dopant": "Th", "codopant": "Al", "share": 25}, "added_cations_1e14_per_cm2": {"Al": 1.81, "Th": 5.44}, "method": "Learned potentials made this structure. NEP89 quenched the two films, and PET-MAD relaxed them, and then, with every mass set to 25 u, melted the middle of the stack at 5000 K, held it at 3200 K for 4.5 ps, cooled it to 1400 K in 9 ps and then to 100 K, and relaxed it. r²SCAN at 500 eV (PAW, Γ point, dipole correction) then relaxed it for up to 12 steps, towards 0.12 eV/Å. Atoms tagged 0 stayed where the potentials put them, and those tagged 2 moved as one body. The undoped stacks' and crystalline oxides' values were calculated beforehand in the DFT code, with the same PAW files. A threshold shift is the vacuum step of a blank, which is the same stack with a layer of HfO₂, less this stack's.", "check_against_measurements": "This method missed its check: for six elements, differences between mean shifts were 0.32 V off, where 0.25 was allowed and predicting no change gives 0.44. That supports a large change's direction, and not its size. The other quantities are unchecked. Measured with Al alone, in other stacks: +40 mV for each 10¹⁴/cm² (Suarez-Segovia et al., IEEE Electron Device Letters), and +0.12 V for 0.56 nm of its oxide (Zheng et al., IEEE Transactions on Electron Devices, 2022). No measured shift was compared for Th.", "limits": "There is no silicon channel, gate metal or fixed charge, and the layer was put at the interface by hand. The potentials have no explicit long-range electrostatics. PET-MAD's energies favour large dipoles more than r²SCAN's do, so it probably exaggerates differences between layers. The slab's free faces can set its gap. The melt's height is fixed by an assumed volume for each oxide, which the added thickness mostly repeats.", "note": "This is one small glass. Its step scatters from glass to glass by 0.6 to 1.2 V, depending on the layer, so only the mean of many is a prediction. A state's shares are as the DFT code divides it among the atoms, and another division would give other shares.", "zero_of_the_shifts": "The blank only adds HfO₂ to HfO₂, which should shift nothing, yet its vacuum step lies 0.26 ± 0.05 V from that of the stack with no layer, for an unknown cause. So the zero of these shifts is unsure by about that much, and those from the blank were mostly more negative than the measured ones. This layer's mean shift is negative from the blank and positive from the stack with no layer, so the calculation doesn't show which way it moves a threshold.", "threshold_shift_of_all_cells_V": {"mean": -0.252, "standard_error": 0.064, "cells": 127, "mean_from_the_stack_with_no_layer": 0.019}, "r2SCAN": {"vacuum_step_hafnia_less_silica_eV": -1.351, "slab_gap_eV": 3.881, "highest_filled_state_shares": {"O": 0.94, "Si": 0.02, "Hf": 0.0, "Th": 0.04, "Al": 0.0}, "lowest_empty_state_shares": {"O": 0.39, "Si": 0.0, "Hf": 0.6, "Th": 0.0, "Al": 0.0}, "threshold_shift_V": -0.0, "largest_force_left_eV_per_angstrom": 0.055, "dopants": {"Al": {"effective_coordination_number": 3.98, "oxygen_bond_angstrom": 1.763, "share_of_its_oxygens_on_Si": 0.38, "share_of_its_oxygens_on_Hf": 0.25}, "Th": {"effective_coordination_number": 5.94, "oxygen_bond_angstrom": 2.347, "share_of_its_oxygens_on_Si": 0.41, "share_of_its_oxygens_on_Hf": 0.48}}, "Si_O_Si_bridges": 42, "oxygens_on_one_Si": 12, "O_O_bonds": 0}, "structure_from_the_learned_potentials": {"cell_angstrom": [10.5, 10.5, 29.0], "elements": "O O O O Si O O Si O Si O Si O O O O O Si Si O O Si Si Si O Si O O O Si O O O Si Si O O O Si O Si O O Si O Si O O Si O O O O O Si O O O O O O Si O Si Si O O O Si O O Si O O Hf O O O O O Hf O Hf Hf O O O Hf Hf O Hf Hf O O Hf Hf O O O O O O O O O Hf O O Hf Hf O O O O O O O Hf O O O Hf Hf Hf O Hf Hf O O O Hf O O O Hf O O O Hf O Hf O Hf O Th O Th O O Th O Th Th O O O O Al O Th O O Al O O O O", "tags": "11101010110011101010101001111111010100000111000000000001100111001111000111221212221211212222211111112212122121221211212111211122221221122111212211111111111111111111111", "positions_angstrom": [[5.907, 5.252, 11.648], [8.14, 8.441, 9.613], [9.919, 2.259, 12.078], [5.884, 2.443, 5.457], [9.806, 1.46, 10.677], [0.564, 1.267, 5.372], [6.438, 1.84, 12.237], [8.22, 1.629, 8.257], [8.939, 6.043, 9.3], [4.675, 6.28, 11.628], [4.979, 0.571, 7.222], [3.121, 4.092, 7.64], [6.21, 9.72, 12.281], [0.351, 9.217, 9.457], [4.036, 1.122, 16.534], [8.508, 2.124, 5.217], [9.39, 10.352, 11.14], [9.2, 8.319, 5.834], [1.659, 8.471, 8.91], [8.0, 7.351, 5.228], [5.62, 0.61, 9.97], [5.835, 0.018, 8.475], [9.534, 8.913, 10.356], [1.862, 1.843, 8.734], [3.276, 1.653, 5.588], [4.419, 8.024, 8.919], [8.497, 1.945, 9.81], [3.035, 4.887, 9.063], [0.674, 5.146, 10.754], [2.179, 5.624, 10.217], [8.957, 5.111, 11.831], [1.732, 7.045, 9.65], [7.012, 6.582, 7.505], [9.715, 6.008, 10.737], [3.934, 6.487, 6.127], [3.159, 9.04, 9.187], [9.583, 1.3, 7.454], [5.411, 6.386, 5.432], [4.66, 1.943, 6.407], [0.157, 7.94, 5.185], [6.974, 6.236, 5.904], [6.482, 0.773, 17.337], [2.946, 1.822, 9.931], [7.121, 2.066, 13.697], [1.915, 0.639, 7.643], [9.534, 1.0, 5.85], [1.792, 3.168, 7.772], [2.84, 7.321, 5.268], [8.152, 7.243, 8.465], [7.395, 0.229, 8.069], [2.162, 9.77, 5.382], [4.149, 7.168, 7.568], [7.429, 4.682, 5.586], [3.195, 5.057, 6.352], [1.643, 8.293, 5.765], [4.056, 0.858, 12.068], [4.764, 7.197, 10.269], [9.048, 9.944, 5.583], [7.467, 2.858, 7.499], [9.873, 7.574, 11.269], [2.266, 2.934, 12.321], [5.593, 0.574, 11.622], [4.41, 3.12, 7.496], [1.981, 0.748, 5.997], [2.657, 1.519, 11.564], [0.487, 1.732, 9.615], [5.68, 8.921, 8.53], [1.444, 0.518, 11.892], [7.337, 3.072, 5.891], [9.196, 7.953, 7.437], [1.437, 8.235, 7.362], [5.574, 0.809, 15.986], [5.501, 4.955, 15.477], [8.455, 3.137, 17.035], [2.202, 0.566, 23.387], [0.449, 6.965, 23.811], [2.616, 8.79, 18.095], [2.205, 9.813, 21.803], [3.845, 5.849, 19.937], [5.702, 9.82, 21.799], [9.201, 0.567, 23.385], [5.702, 7.293, 22.0], [9.088, 10.0, 19.658], [5.702, 0.57, 23.384], [7.499, 8.573, 20.077], [5.431, 9.854, 15.276], [5.702, 2.043, 21.994], [9.568, 4.89, 19.657], [7.453, 8.407, 22.283], [7.452, 4.524, 23.756], [5.701, 5.819, 23.388], [0.453, 3.152, 22.285], [3.953, 4.524, 23.76], [0.426, 9.25, 20.062], [0.962, 5.85, 16.416], [4.064, 6.035, 14.831], [5.81, 6.123, 18.397], [9.396, 1.237, 18.686], [7.283, 0.663, 19.897], [3.843, 3.347, 20.113], [0.452, 4.522, 23.756], [9.202, 7.288, 21.99], [0.457, 3.385, 20.104], [7.455, 6.967, 23.81], [1.924, 0.945, 18.439], [7.453, 3.157, 22.282], [2.202, 7.285, 21.997], [0.645, 7.776, 16.329], [3.951, 8.405, 22.287], [2.066, 4.779, 19.547], [7.452, 9.774, 23.758], [0.45, 9.772, 23.754], [7.48, 3.647, 20.008], [2.202, 2.035, 21.996], [8.421, 5.948, 18.35], [8.929, 8.994, 17.856], [3.95, 6.965, 23.815], [3.988, 7.251, 18.446], [9.203, 2.038, 21.996], [4.135, 0.625, 19.668], [3.972, 8.583, 20.19], [5.708, 9.918, 19.728], [3.951, 3.156, 22.285], [7.458, 2.175, 18.453], [5.574, 8.689, 18.163], [3.739, 2.123, 18.347], [2.201, 5.816, 23.389], [5.701, 4.571, 21.801], [3.951, 1.715, 23.811], [3.953, 9.774, 23.76], [5.506, 4.589, 19.687], [7.451, 1.717, 23.809], [9.199, 9.816, 21.8], [2.36, 3.416, 17.876], [7.348, 7.591, 18.12], [9.203, 4.565, 21.799], [0.452, 1.714, 23.814], [9.976, 5.143, 15.126], [2.305, 9.921, 19.681], [4.624, 6.978, 13.122], [9.202, 5.818, 23.382], [7.597, 3.661, 13.706], [0.453, 8.402, 22.282], [2.204, 4.564, 21.804], [7.039, 8.638, 14.094], [0.496, 2.377, 14.8], [7.703, 5.095, 15.788], [0.391, 0.048, 16.261], [2.201, 5.248, 14.87], [0.324, 2.273, 17.253], [5.58, 3.149, 18.236], [0.561, 3.951, 13.25], [2.744, 9.535, 15.966], [7.308, 7.387, 16.16], [6.04, 1.961, 14.944], [1.809, 9.57, 14.155], [8.225, 0.935, 13.989], [7.361, 5.069, 12.588], [3.14, 5.644, 11.521], [10.498, 0.326, 13.692], [7.431, 6.397, 13.746], [2.431, 6.03, 17.873], [9.928, 9.042, 16.356], [0.543, 6.047, 20.058], [9.126, 9.064, 14.769], [3.894, 7.453, 16.148], [0.137, 4.606, 17.822]]}, "structure_after_r2SCAN": {"cell_angstrom": [10.5, 10.5, 29.0], "elements": "O O O O Si O O Si O Si O Si O O O O O Si Si O O Si Si Si O Si O O O Si O O O Si Si O O O Si O Si O O Si O Si O O Si O O O O O Si O O O O O O Si O Si Si O O O Si O O Si O O Hf O O O O O Hf O Hf Hf O O O Hf Hf O Hf Hf O O Hf Hf O O O O O O O O O Hf O O Hf Hf O O O O O O O Hf O O O Hf Hf Hf O Hf Hf O O O Hf O O O Hf O O O Hf O Hf O Hf O Th O Th O O Th O Th Th O O O O Al O Th O O Al O O O O", "tags": "11101010110011101010101001111111010100000111000000000001100111001111000111221212221211212222211111112212122121221211212111211122221221122111212211111111111111111111111", "positions_angstrom": [[5.877, 5.158, 11.468], [8.124, 8.412, 9.624], [9.857, 2.225, 12.024], [5.884, 2.443, 5.457], [9.807, 1.429, 10.63], [0.564, 1.267, 5.372], [6.366, 1.77, 12.126], [8.22, 1.629, 8.257], [8.97, 6.026, 9.23], [4.7, 6.241, 11.516], [4.979, 0.571, 7.222], [3.121, 4.092, 7.64], [6.13, 9.635, 12.092], [0.355, 9.207, 9.445], [3.799, 1.072, 16.213], [8.508, 2.124, 5.217], [9.361, 10.317, 11.089], [9.2, 8.319, 5.834], [1.676, 8.472, 8.906], [8.0, 7.351, 5.228], [5.53, 0.644, 9.913], [5.835, 0.018, 8.475], [9.541, 8.874, 10.325], [1.862, 1.843, 8.734], [3.276, 1.653, 5.588], [4.426, 8.044, 8.89], [8.484, 1.934, 9.805], [3.057, 4.883, 9.059], [0.688, 5.126, 10.698], [2.192, 5.621, 10.197], [8.94, 5.03, 11.7], [1.751, 7.042, 9.634], [7.012, 6.582, 7.505], [9.725, 5.965, 10.667], [3.934, 6.487, 6.127], [3.167, 9.054, 9.177], [9.583, 1.3, 7.454], [5.411, 6.386, 5.432], [4.66, 1.943, 6.407], [0.157, 7.94, 5.185], [6.974, 6.236, 5.904], [6.178, 0.641, 17.163], [2.952, 1.813, 9.907], [7.028, 2.001, 13.58], [1.915, 0.639, 7.643], [9.534, 1.0, 5.85], [1.792, 3.168, 7.772], [2.84, 7.321, 5.268], [8.152, 7.243, 8.465], [7.395, 0.229, 8.069], [2.162, 9.77, 5.382], [4.149, 7.168, 7.568], [7.429, 4.682, 5.586], [3.195, 5.057, 6.352], [1.643, 8.293, 5.765], [3.981, 0.765, 12.048], [4.782, 7.185, 10.204], [9.048, 9.944, 5.583], [7.467, 2.858, 7.499], [9.886, 7.522, 11.219], [2.287, 2.922, 12.252], [5.505, 0.518, 11.542], [4.41, 3.12, 7.496], [1.981, 0.748, 5.997], [2.623, 1.499, 11.525], [0.469, 1.75, 9.57], [5.698, 8.922, 8.51], [1.367, 0.531, 11.774], [7.337, 3.072, 5.891], [9.196, 7.953, 7.437], [1.437, 8.235, 7.362], [5.346, 0.72, 15.753], [5.312, 4.858, 15.22], [8.256, 3.043, 16.79], [1.965, 0.501, 23.042], [0.212, 6.899, 23.466], [2.41, 8.728, 17.763], [1.968, 9.747, 21.458], [3.621, 5.774, 19.647], [5.466, 9.755, 21.455], [8.964, 0.502, 23.04], [5.465, 7.228, 21.655], [8.865, 9.904, 19.324], [5.465, 0.504, 23.039], [7.257, 8.501, 19.749], [5.213, 9.782, 15.024], [5.465, 1.978, 21.649], [9.343, 4.83, 19.337], [7.216, 8.341, 21.938], [7.216, 4.459, 23.412], [5.465, 5.754, 23.043], [0.216, 3.087, 21.94], [3.716, 4.458, 23.415], [0.202, 9.165, 19.727], [0.79, 5.769, 16.166], [3.913, 5.927, 14.558], [5.582, 6.048, 18.106], [9.16, 1.121, 18.359], [7.076, 0.594, 19.637], [3.597, 3.277, 19.777], [0.215, 4.457, 23.412], [8.966, 7.223, 21.646], [0.223, 3.311, 19.777], [7.218, 6.901, 23.465], [1.694, 0.905, 18.15], [7.216, 3.091, 21.938], [1.965, 7.22, 21.652], [0.408, 7.648, 16.082], [3.714, 8.339, 21.942], [1.827, 4.711, 19.235], [7.215, 9.709, 23.413], [0.214, 9.706, 23.409], [7.246, 3.569, 19.694], [1.965, 1.97, 21.651], [8.169, 5.851, 18.035], [8.689, 8.89, 17.536], [3.713, 6.9, 23.47], [3.774, 7.175, 18.163], [8.966, 1.973, 21.651], [3.902, 0.561, 19.342], [3.749, 8.524, 19.856], [5.484, 9.879, 19.368], [3.714, 3.09, 21.94], [7.23, 2.078, 18.19], [5.346, 8.607, 17.837], [3.501, 2.063, 18.024], [1.965, 5.75, 23.044], [5.464, 4.506, 21.457], [3.714, 1.65, 23.466], [3.716, 9.708, 23.415], [5.267, 4.509, 19.357], [7.214, 1.652, 23.464], [8.963, 9.75, 21.455], [2.142, 3.368, 17.53], [7.104, 7.511, 17.835], [8.966, 4.5, 21.454], [0.215, 1.648, 23.47], [9.828, 4.974, 14.915], [2.076, 9.854, 19.337], [4.712, 6.983, 12.988], [8.965, 5.753, 23.038], [7.485, 3.587, 13.554], [0.216, 8.336, 21.937], [1.967, 4.499, 21.459], [6.819, 8.451, 13.886], [0.454, 2.245, 14.642], [7.556, 4.986, 15.588], [0.219, -0.089, 15.983], [2.032, 5.183, 14.618], [0.107, 2.193, 16.955], [5.361, 3.068, 17.922], [0.508, 3.892, 13.145], [2.605, 9.416, 15.641], [7.065, 7.272, 15.892], [5.915, 1.886, 14.788], [1.603, 9.3, 13.876], [8.171, 0.945, 13.915], [7.326, 4.953, 12.403], [3.149, 5.649, 11.507], [10.351, 0.212, 13.534], [7.391, 6.262, 13.551], [2.217, 5.975, 17.606], [9.728, 8.928, 16.079], [0.305, 5.984, 19.77], [8.938, 8.952, 14.5], [3.721, 7.328, 15.87], [-0.064, 4.556, 17.568]]}, "run_times": ["melt and quench of 2 cells with the learned potential PET-MAD, 64 runs (167 atoms): 3,600 to 5,682 s each on 4 vCPUs (AMD EPYC).", "r²SCAN relaxation, 127 runs (167 atoms): 162 to 1,112 s each on 16 vCPUs (AMD EPYC, Intel Xeon).", "HSE06 single point, 4 runs (167 atoms): 688 to 862 s each on 16 vCPUs (AMD EPYC, Intel Xeon)."]}